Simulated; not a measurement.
{"formula": "Cu(BF4)F", "space_group": "P4/n", "property": "a calculation that gave no result", "of": {"calculation": "magnetocrystalline anisotropy", "settings": {"functional": "r2SCAN", "self-consistent": false}}, "method": {"name": "magnetocrystalline anisotropy, for the crystal as relaxed in r²SCAN+U (U = 3 eV on Cu)", "program": "dft"}, "notes": ["The remaining notes are on the crystal's structure and ground state.", "In our tests on five chlorides and bromides, the gap in r²SCAN with a U was up to 1.5 eV too narrow. We have tested no fluoride, whose gap may be several eV too narrow.", "r²SCAN+U can choose the wrong magnetic order, or give one to a crystal that really has none."], "structure": {"origin_choice": 2, "cell": {"a": 6.358, "c": 3.749}, "sites": [["Cu", "2c", 0.25, 0.25, 0.1995], ["B", "2a", 0.25, 0.75, 0], ["F", "2c", 0.25, 0.25, 0.6999], ["F", "8g", 0.0782, 0.69, 0.7889]], "relaxed_in": "r²SCAN+U (U = 3 eV on Cu)", "starting_structure": "a guess, made by putting other elements into another crystal's structure, and relaxing or resizing it with learned potentials"}, "ground_state": {"method": "r²SCAN+U", "program": "dft", "energy_above_hull_meV_per_atom": 11, "magnetic_order": "antiferromagnetic"}, "notes_on_the_results": {"notes": ["The anisotropy is not settled, since second variation couldn't be solved, and self-consistent runs alone aren't made for an order of so low a symmetry. The finest k-mesh has 27 points, with a smearing of 0.05 eV.", "The remaining notes are on the crystal's structure and ground state.", "The crystal lies 11 meV per atom above another structure of this formula, one from Alexandria in space group C2/c."]}, "run_times": {"this_calculation": ["r²SCAN single point with force-theorem magnetic anisotropy, stopped by an error (28 atoms, 3×3×3 k-mesh, spin-polarised): 30 s on 16 vCPUs (AMD EPYC).", "r²SCAN single point (28 atoms, 3×3×3 k-mesh, spin-polarised): 29 s on 4 vCPUs (AMD EPYC).", "pymatgen, Ewald sums of magnetic dipoles: 1 s on 4 vCPUs (Intel Xeon).", "Together these used 10 vCPU-minutes."]}}